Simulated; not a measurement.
{"material": "amorphous Sb₃₃Ge₂₇S₄₀", "family": "selector and phase-change alloys", "design": {"base": "Sb", "second": "Ge", "second_percent": 27, "third": "S", "third_percent": 40, "fourth": null, "fourth_percent": 0}, "nominal_atomic_percent": {"Ge": 27.0, "S": 40.0, "Sb": 33.0}, "method": "One cell of this glass, which learned potentials quenched from the melt and DFT then relaxed. One cell's values scatter about the glass's. The melts were cooled under a load, which was chosen to bring six trial glasses near their measured densities. So fast a quench leaves more disorder than a real glass has, and the composition may really crystallise or unmix. VASP then calculated the cells in r²SCAN+rVV10 at one k-point, without spin. A cell counts as relaxed if no force is over 0.15 eV/Å. A learned potential proposes how the ions follow a strain or a field, and directions in which it slides are pinned. That can leave one cell's modulus a fifth too high. The moduli are Voigt's averages, an upper bound. Neighbours are counted within 0.4 Å of the sum of their covalent radii but not across four-membered rings, and their means are over the atoms. The mean bond length averages each kind of bond's median. The formation energy is from the elements' crystals and molecules, whose runs had their own cutoff and k-meshes, with no correction. The electrons' responses are plain r²SCAN's. The spectrum is of independent electrons on a finer mesh, with the empty bands raised by HSE06's shift. Tauc's line is fitted where α is 100,000 to 400,000 per cm. The index is at 1550 nm, from that spectrum alone. The index leaves out the defects' absorption, below the Tauc gap or under 0.25 eV in r²SCAN. A nearly gapless cell's index can be a fifth from the others'.", "check_against_measurements": {"summary": "Against measurements on chalcogenide films and glasses, this method's mean error, and its root-mean-square error in a change, were: density 3% low and 4% (32 cases, and 1 with no value); Young's modulus 14% low and 20% (32 cases); index 7% high and 11% (18 cases); dielectric constant κ 4% high and 24% (8 cases, and 2 with no value); Tauc gap 22% low and 29% (27 cases). Over amorphous materials of all sorts, they were 1% high and 2% for 50 bond lengths, and 1% high and 13% for 53 coordination numbers. Between like materials the Tauc gap did no better than predicting no change. There were too few cases to judge dielectric constant κ. No formation energy or thermal conductivity was compared.", "properties": {"density": {"bar": "met", "least_change_taken_as_resolved": "10%"}, "Young's modulus": {"bar": "missed, with an error in a change of 20%, against a bar of 13% and 44% for predicting no change", "least_change_taken_as_resolved": "22%"}, "refractive index": {"bar": "missed, with an error in a change of 11%, against a bar of 3.5% and 22% for predicting no change", "least_change_taken_as_resolved": "13%"}, "mean bond length": {"bar": "missed, with an error in a change of 2.7% among films, against a bar of 2% and 22% for predicting no change", "least_change_taken_as_resolved": "4%"}, "mean coordination number": {"bar": "missed, with an error in a change of 13% (15% among films), against a bar of 10% and 69% for predicting no change", "least_change_taken_as_resolved": "17%"}}, "failed": {"Tauc gap, between like materials": "an error in a change of 29%, against a bar of 9% and 24% for predicting no change"}}, "atoms_in_the_cell": {"Ge": 28, "S": 41, "Sb": 34}, "density_g_per_cm3": 4.478, "youngs_modulus_gpa": 26.813, "mean_coordination": 2.893, "mean_bond_length_angstrom": 2.522, "formation_energy_ev_per_atom": -0.078, "static_dielectric_constant": 25.842, "refractive_index": 4.02, "tauc_gap_ev": 0.551, "bulk_modulus_gpa": 18.919, "shear_modulus_gpa": 10.608, "electronic_dielectric_constant": 14.312, "hse06_gap_between_levels_at_gamma_ev": 0.799, "failures": [], "structure_from_the_learned_potential": {"cubic_cell_side_angstrom": 14.042, "positions_angstrom": {"Ge": [[5.847, 9.496, 13.259], [5.752, 10.984, 10.177], [9.551, 5.888, 1.349], [5.917, 11.997, 13.294], [12.353, 7.484, 1.749], [13.828, 8.812, 0.306], [2.873, 12.173, 8.732], [2.824, 6.658, 9.518], [8.685, 4.425, 5.62], [1.376, 1.147, 5.018], [8.062, 0.605, 0.439], [0.834, 4.303, 0.246], [4.159, 5.204, 0.433], [10.698, 1.571, 8.644], [6.333, 5.202, 11.488], [6.434, 9.678, 4.506], [13.711, 10.226, 9.151], [8.217, 0.737, 10.51], [7.153, 6.368, 5.82], [13.193, 1.72, 12.888], [11.518, 11.248, 2.482], [3.333, 3.458, 11.156], [13.53, 8.2, 10.656], [8.344, 12.547, 3.719], [7.067, 8.235, 7.466], [6.306, 3.776, 0.418], [2.84, 1.726, 2.193], [5.55, 3.782, 8.68]], "S": [[4.228, 8.92, 0.729], [1.244, 5.98, 1.488], [5.768, 2.921, 10.833], [7.952, 10.772, 10.181], [10.343, 13.734, 9.805], [13.547, 10.7, 3.541], [7.841, 9.942, 6.206], [6.921, 7.479, 3.721], [10.299, 11.844, 4.475], [11.002, 9.967, 8.432], [8.945, 2.841, 9.34], [8.756, 0.417, 2.571], [11.698, 5.709, 0.545], [6.053, 1.505, 0.073], [3.252, 4.359, 8.862], [1.644, 2.933, 3.713], [2.063, 10.187, 9.709], [2.189, 1.638, 7.038], [4.026, 5.594, 12.087], [7.007, 13.898, 8.669], [6.451, 5.776, 9.195], [9.635, 1.915, 13.617], [5.124, 2.38, 5.414], [6.413, 3.82, 2.711], [4.829, 9.208, 11.244], [1.802, 11.855, 6.7], [13.426, 0.304, 5.236], [0.546, 4.797, 12.064], [3.003, 13.746, 4.238], [4.863, 5.844, 6.008], [4.402, 12.812, 0.679], [4.89, 10.941, 8.114], [2.873, 3.165, 0.23], [7.109, 10.93, 2.718], [13.392, 2.759, 0.87], [7.17, 13.281, 5.445], [8.068, 12.601, 13.595], [12.461, 10.45, 13.59], [10.01, 1.016, 6.559], [7.48, 8.144, 13.479], [5.187, 12.812, 11.326]], "Sb": [[11.442, 13.799, 13.164], [4.15, 0.287, 6.386], [2.094, 10.883, 12.071], [12.418, 3.774, 11.394], [3.895, 10.882, 2.167], [8.836, 12.931, 7.373], [1.01, 10.82, 1.615], [11.298, 7.213, 11.724], [13.695, 12.452, 11.507], [3.738, 9.431, 4.979], [5.496, 1.553, 3.055], [12.267, 3.932, 4.385], [7.432, 2.417, 7.008], [1.438, 8.106, 12.447], [8.632, 4.338, 13.281], [12.116, 13.879, 1.91], [4.442, 6.847, 3.692], [9.63, 3.837, 3.174], [7.796, 8.29, 10.029], [0.949, 13.756, 1.326], [10.383, 7.661, 9.039], [1.463, 0.442, 12.618], [13.62, 12.702, 7.296], [10.028, 8.791, 1.887], [13.273, 6.636, 4.07], [4.384, 8.146, 7.48], [0.523, 8.665, 6.997], [12.007, 9.636, 6.183], [10.697, 7.371, 5.115], [10.149, 9.509, 13.133], [0.138, 6.418, 8.75], [11.03, 5.023, 6.799], [0.667, 0.317, 9.428], [13.106, 2.719, 8.765]]}}, "structure_relaxed_by_dft": {"cubic_cell_side_angstrom": 14.055, "positions_angstrom": {"Ge": [[5.775, 9.45, 13.273], [5.782, 10.96, 10.173], [9.32, 6.074, 1.399], [5.833, 11.927, 13.315], [12.205, 7.409, 1.649], [13.845, 8.612, 0.288], [2.896, 12.204, 8.616], [2.745, 6.836, 9.552], [8.748, 4.325, 5.525], [1.548, 1.334, 5.14], [8.014, 0.496, 0.413], [0.842, 4.398, 0.222], [4.221, 5.205, 0.489], [10.725, 1.561, 8.685], [6.312, 5.004, 11.537], [6.465, 9.677, 4.484], [13.858, 10.286, 9.004], [8.235, 0.745, 10.56], [7.254, 6.33, 5.761], [13.155, 1.761, 13.002], [11.545, 11.362, 2.459], [3.183, 3.583, 11.14], [13.54, 8.287, 10.549], [8.349, 12.546, 3.733], [7.177, 8.199, 7.434], [6.27, 3.677, 0.463], [2.733, 1.899, 2.206], [5.526, 3.891, 8.656]], "S": [[4.16, 8.876, 0.727], [1.299, 6.115, 1.422], [5.676, 2.869, 10.764], [7.998, 10.787, 10.13], [10.351, 13.75, 9.868], [13.534, 10.685, 3.509], [7.97, 9.853, 6.125], [6.85, 7.45, 3.661], [10.306, 11.877, 4.498], [11.025, 9.983, 8.403], [9.002, 2.872, 9.383], [8.658, 0.416, 2.57], [11.419, 5.641, 0.512], [6.004, 1.424, 0.035], [3.215, 4.533, 8.878], [1.837, 3.18, 3.873], [2.125, 10.218, 9.661], [2.392, 1.665, 7.183], [4.146, 5.643, 12.157], [7.029, 13.908, 8.677], [6.57, 5.782, 9.408], [9.601, 1.723, 13.521], [5.235, 2.341, 5.375], [6.382, 3.697, 2.731], [4.854, 9.168, 11.186], [1.767, 11.832, 6.616], [13.6, 0.564, 5.339], [0.594, 4.837, 12.012], [3.108, 13.834, 4.338], [4.978, 5.777, 6.065], [4.274, 12.754, 0.633], [4.95, 10.888, 8.072], [2.87, 3.233, 0.23], [7.09, 10.953, 2.712], [13.367, 2.944, 0.904], [7.191, 13.248, 5.493], [7.993, 12.457, 13.684], [12.535, 10.422, 13.66], [10.049, 0.98, 6.591], [7.452, 8.132, 13.42], [5.206, 12.793, 11.313]], "Sb": [[11.367, 13.89, 13.408], [4.307, 0.297, 6.464], [2.097, 10.891, 12.073], [12.459, 3.753, 11.383], [3.726, 10.864, 2.157], [8.866, 12.915, 7.411], [0.879, 10.744, 1.453], [11.344, 7.298, 11.737], [13.68, 12.442, 11.643], [3.794, 9.408, 5.011], [5.343, 1.399, 3.01], [12.263, 3.948, 4.162], [7.453, 2.421, 7.019], [1.422, 8.122, 12.34], [8.423, 4.545, 13.25], [12.168, 14.043, 2.099], [4.407, 6.743, 3.812], [9.584, 3.834, 3.021], [7.882, 8.304, 10.042], [1.011, 13.799, 1.62], [10.477, 7.659, 8.999], [1.37, 0.359, 12.879], [13.658, 12.702, 7.392], [9.979, 8.872, 1.879], [13.279, 6.649, 3.929], [4.481, 8.216, 7.524], [0.54, 8.669, 6.919], [12.012, 9.65, 6.115], [10.722, 7.324, 5.096], [10.198, 9.601, 13.124], [0.101, 6.435, 8.684], [11.104, 4.9, 6.681], [0.688, 0.228, 9.595], [13.21, 2.579, 8.814]]}}, "run_times": ["melt and quench on a learned NEP in LAMMPS, and an anneal on PET-MAD-S 1.6, 6 runs (97 to 103 atoms): 857 to 1,533 s each on 4 vCPUs (AMD EPYC).", "r²SCAN+rVV10 relaxation in VASP, 6 runs (97 to 103 atoms): 430 to 1,184 s each on 16 vCPUs (AMD EPYC, Intel Xeon).", "r²SCAN response to a field in VASP, with no result: 8,268 s on 16 vCPUs (AMD EPYC).", "r²SCAN+rVV10 elastic constants in VASP, 6 runs (97 to 103 atoms): 626 to 1,091 s each on 16 vCPUs (AMD EPYC, Intel Xeon).", "HSE06 levels in VASP, 4 runs (97 to 103 atoms): 187 to 230 s each on 16 vCPUs (AMD EPYC).", "r²SCAN optical spectrum in VASP, 4 runs (97 to 103 atoms): 399 to 1,127 s each on 16 vCPUs (AMD EPYC, Intel Xeon).", "r²SCAN response to a field in VASP, 3 runs (97 to 103 atoms): 1,870 to 4,198 s each on 16 vCPUs (AMD EPYC, Intel Xeon).", "r²SCAN+rVV10 force constants in VASP, 3 runs (97 to 103 atoms): 432 to 585 s each on 16 vCPUs (AMD EPYC, Intel Xeon)."]}